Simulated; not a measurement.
{"formula": "Co4PdPt4", "space_group": "I4/mmm", "property": "optical response and colour of a metal", "method": {"name": "r²SCAN", "program": "dft", "known_error": "In our tests on 21 metals, its reflectance near 633 nm missed the measured one by 4 percentage points in the median, but by 19 to 28 in copper, TiN and AuAl₂, and in an earlier test by 38 in VN."}, "notes": ["The spectrum is that of independent particles, without local fields or spin–orbit coupling. The free electrons' damping isn't calculated, but taken as 0.1 eV. The transitions between bands are smeared by 0.1 eV, and their lifetimes, which would smooth peaks and dips, are left out.", "A reflectance is a flat surface's at normal incidence, and the colour is that of its mirror reflection in daylight. They and ε are means over polarisations. The film is free-standing and has that mean ε, and the sunlight is AM1.5G. The sphere is far smaller than the wavelength, and a value for a range is a mean over photon energy.", "These are the figures of the magnetic order that is given, and can change much with that order. The plasma energy and colour can be far off if the moments are false.", "The lowest plasmon is taken as the first energy at which ε₁ rises through zero with an ε₂ under 2, or under 5 if that zero is sharp. The strongest peak of energy loss can lie far higher. Over 8 eV ε₁ often grazes zero, so the plasmon can be many eV wide, and another zero could have counted. Its energy hasn't been tested against measurement.", "The remaining notes are on the crystal's structure and ground state.", "r²SCAN puts the magnetic metals Cr, Fe and Co too low in energy beside many of their compounds, so one that has been made can seem unstable, most of all where that element is among its competing phases.", "r²SCAN can give a metal moments that are too large, or that the real one lacks, and can choose the wrong order."], "structure": {"cell": {"a": 7.971, "c": 3.82}, "sites": [["Co", "8i", 0.3522, 0, 0], ["Pd", "2a", 0, 0, 0], ["Pt", "8h", 0.3297, 0.3297, 0]], "relaxed_in": "r²SCAN", "starting_structure": "a calculated one from the Alexandria database"}, "values": {"unscreened_plasma_energy_of_free_electrons_eV": 5.52, "least_unscreened_plasma_energy_over_polarisations_eV": 5.33, "polarisation_of_plasmon_and_onset": "none, as they are those of the mean ε", "lowest_plasmon_eV": 22.49, "interband_onset_eV": null, "reflectance_percent": {"450 nm": 67, "550 nm": 71, "633 nm": 73, "650 nm": 73}, "permittivity_at_633_nm": {"ε1": -18, "ε2": 26}, "interband_ε2": {"0.5 eV": 128, "0.75 eV": 92, "1 eV": 64, "1.25 eV": 52, "1.5 eV": 36, "2 eV": 25, "3 eV": 11, "5 eV": 5.6}, "plasmonic_quality_−ε1/ε2_at_633_nm": 0.7, "colour_CIELAB": {"L*": 88, "a*": -1, "b*": 3, "C*": 3}, "sunlight_absorbed_by_an_opaque_piece_percent": 26, "daylight_through_a_10_nm_film_percent": 17, "width_of_hyperbolic_range_eV": 0.0, "absorption_of_a_small_sphere_in_water_um2_per_um3": {"400 to 700 nm": 13, "700 to 1350 nm": 2.6}, "mean_interband_ε2_from_800_to_2500_nm": 70}, "ground_state": {"method": "r²SCAN", "program": "dft", "energy_above_hull_meV_per_atom": 56, "magnetic_order": "ferromagnetic"}, "notes_on_the_results": {"notes": ["The free electrons' plasma energy is 5.52 eV (5.3 across c and 5.9 along c). The mean ε₁ first rises through zero at 8.65 eV, but with an ε₂ of 3.1 that is too damped to count as a plasmon. With such a loss a zero counts only if its width is under a fifth of its energy, and this one's width is 6.54 eV. The lowest zero that is sharp, or has little loss, is the plasmon at 22.49 eV.", "The mean ε₂ of the transitions between bands is already over 1 at 0.3 eV, the lowest energy that is looked at, so no onset is given. A clear window, in which it stays under 1 just above the plasmon, is looked for only where the plasmon lies under 5 eV.", "The absorption of a small sphere of it in water has no strong, clear peak between 0.5 and 5 eV, but rises to 96 μm² per μm³ by 5 eV. The sphere's plasmon needs ε₁ near −3.5 and a small ε₂.", "From 7.06 eV to 7.46 eV, ε₁ is negative for one polarisation and positive for another. But to count as hyperbolic it has to be larger in size than ε₂ in both, and no such range is 0.05 eV wide. Within that stretch it comes nearest at 7.28 eV, where ε is −0.16 + 3.8i across c and 0.15 + 4.0i along c."]}, "run_times": {"this_property": ["r²SCAN single point with independent-particle optics (9 atoms, 1,296 k-points, 324-point k-mesh for the optics, 170 bands, k·p interpolation between the k-points, spin-polarised): 39 s on 16 vCPUs (AMD EPYC)."]}}